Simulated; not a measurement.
{"formula": "Ag14ZnAl", "space_group": "Amm2", "property": "relaxed structure and formation energy", "method": {"name": "r²SCAN", "program": "dft", "known_error": "On alloys and other crystals with few anions or none in our tests, it missed measured formation enthalpies by 0.05 eV per atom and volumes by 1.5% on average. Its competing phases and elements may have used any of our builds. Put on one zero, their energies agreed within 0.13 meV per atom in nine of ten, but about one magnetic run in fifty ended in another state."}, "notes": ["The hull is built from a list of measured and predicted phases of these elements, in the same method. Most of those were relaxed by a learned potential and then loosely by DFT, which in a few left the potential's cell as it was.", "In our tests the cohesive energies of 22 transition metals missed by 0.4 eV per atom on average, and a compound carries its elements' errors in proportion.", "The states at the Fermi level are averaged over about 0.1 eV.", "A label such as Ag1 counts that element's sites, in the structure's order.", "The formation energy is relative to fcc Ag, hcp Zn and fcc Al.", "Our list of phases has no other structure of this formula, so none was compared."], "structure": {"cell": {"a": 9.418, "b": 5.837, "c": 9.871}, "sites": [["Ag", "2a", 0, 0, 0], ["Ag", "2a", 0, 0, 0.5004], ["Ag", "4c", 0.2494, 0, 0.1715], ["Ag", "4c", 0.2504, 0, 0.6718], ["Ag", "4d", 0, 0.2497, 0.7521], ["Ag", "4e", 0.5, 0.2499, 0.0971], ["Ag", "8f", 0.2583, 0.2501, 0.9194], ["Zn", "2b", 0.5, 0, 0.3453], ["Al", "2b", 0.5, 0, 0.8446]], "relaxed_in": "r²SCAN", "before_relaxation": {"source": "a calculated one from the Alexandria database", "space_group": "Amm2", "cell": {"a": 9.439, "b": 6.136, "c": 9.699}, "sites": [["Ag", "2a", 0, 0, 0], ["Ag", "2a", 0, 0, 0.5002], ["Ag", "4c", 0.2491, 0, 0.1801], ["Ag", "4c", 0.2501, 0, 0.6801], ["Ag", "4d", 0, 0.2498, 0.7519], ["Ag", "4e", 0.5, 0.2498, 0.1185], ["Ag", "8f", 0.2599, 0.2496, 0.9278], ["Zn", "2b", 0.5, 0, 0.3661], ["Al", "2b", 0.5, 0, 0.8667]]}}, "values": {"formation_energy_eV_per_atom": -0.006, "energy_above_hull_meV_per_atom": 21, "cohesive_energy_eV_per_atom": 2.83, "band_gap_eV": 0.0, "states_at_fermi_level_per_eV_per_atom": 0.32, "unenhanced_sommerfeld_coefficient_mJ_per_K2_per_mol_of_atoms": 0.75, "density_g_per_cm3": 9.81, "volume_Å3_per_atom": 16.96, "magnetic_order": "none", "dimensions_of_bonding": 3, "is_polar": true, "nearest_neighbours_Å": {"Ag–Al": 2.8, "Ag–Zn": 2.8, "Ag–Ag": 2.85}, "neighbours": {"Ag1, Ag2 and Ag5": "12 Ag at 2.85 to 2.95 Å [anticuboctahedron]", "Ag3": "11 Ag at 2.85 to 2.92 Å and 1 Zn at 2.92 Å [cuboctahedron]", "Ag4": "11 Ag at 2.85 to 2.92 Å and 1 Al at 2.90 Å [cuboctahedron]", "Ag6": "2 Al at 2.85 and 2.89 Å, 2 Zn at 2.85 and 2.88 Å and 8 Ag (2 at 2.86, 4 at 2.87 and 2 at 2.92 Å) [anticuboctahedron]", "Ag7": "1 Zn at 2.80 Å, 1 Al at 2.80 Å and 10 Ag at 2.85 to 2.95 Å [cuboctahedron]", "Zn": "10 Ag at 2.80 to 2.92 Å and 2 Al at 2.92 Å [anticuboctahedron]", "Al": "10 Ag at 2.80 to 2.90 Å and 2 Zn at 2.92 Å [anticuboctahedron]"}, "lowest_mixture_of_other_formulas": [{"formula": "Ag", "share_of_atoms": 0.5}, {"formula": "Ag4Al", "space_group": "P2_13", "share_of_atoms": 0.312, "formation_energy_eV_per_atom": -0.062, "structure_is_by_analogy": true}, {"formula": "Ag2Zn", "space_group": "P-62m", "share_of_atoms": 0.188, "formation_energy_eV_per_atom": -0.038, "structure_is_from": "Alexandria"}], "energy_above_that_mixture_meV_per_atom": 21}, "notes_on_the_results": {"notes": ["DFT reaches this structure both by itself and after a learned potential has taken the relaxation's first steps. No distortion of lower symmetry was looked for, except any that an order of spins or orbitals brings, so the crystal may be unstable against one.", "No lower state came from starting with parallel spins."]}, "run_times": {"relaxation_and_ground_state": ["The learned potential PET-MAD, first guess at the structure, which DFT may not use (16 atoms): 11 s on 4 vCPUs (AMD EPYC).", "r²SCAN single point, 3 runs (16 atoms): from 49 s (120 k-points, light settings) to 52 s (32 k-points, spin-polarised) on 4 vCPUs (Intel Xeon), summing to 2.5 min.", "r²SCAN single point, 3 runs (16 atoms): from 9 s (120 k-points, spin-polarised, light settings) to 2.3 min (864 k-points) on 16 vCPUs, summing to 2.8 min.", "r²SCAN relaxation, 3 runs (16 atoms): from 8 s (48 k-points, 6 steps) to 99 s (864 k-points, 4 steps) on 16 vCPUs, summing to 2.0 min.", "r²SCAN single point with band energies (16 atoms, 180 k-points, bands at 154 k-points): 19 s on 16 vCPUs (AMD EPYC).", "Together these used 93 vCPU-minutes."]}}